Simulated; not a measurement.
{"reaction": "ZrCp2Br2 → ZrCp2Br + Br", "what": "Loss of Br from dibromobis(cyclopentadienyl)zirconium as a radical, in the gas", "ligands": {"Cp": "cyclopentadienyl"}, "about": "Each species is calculated as one uncharged molecule in vacuum, in its lowest form found, whatever its form in a real solid, liquid or vapour. Molecules are chosen to fill series, and some have never been made.", "series": ["Loss of Br from MCp2Br2 as a radical, in the gas", "Loss of X from ZrCp2X2 as a radical, in the gas", "Loss of Br from ZrBrₙCp₄₋ₙ as a radical, in the gas"], "method": {"program": "The DFT code, in Gaussian basis sets, with all electrons and scalar relativity (X2C).", "structures": "Shapes, conformers and spins were searched with the learned potential OrbMol-v2. The lowest few of each spin were then relaxed in PBE0-D3(BJ), which also gave the harmonic vibrations. That used x2c-TZVPPall on C and H, and the energies' basis on other atoms.", "energies": "Single points on those structures, each with a search for lower electronic states, in x2c-TZVPPall (quadruple zeta from K on) with added diffuse functions, and with no counterpoise correction. Open shells are unrestricted, and so is a singlet where that lowers it. Each species has the spin that is lowest in ωB97M-V, which is the main method. ωB97M(2) is a double hybrid. Its second-order term can fail badly for a partly filled d shell, above all in the first row.", "CCSD(T)": "On restricted Hartree–Fock orbitals, in x2c-TZVPPall, plus MP2's change on going to x2c-QZVPPall with added diffuse functions. Hf to Hg instead have cc-pwCVTZ-PP and cc-pwCVQZ-PP, with core potentials. The valence is correlated, with any shells just under it, and the rest is frozen. It isn't extrapolated to a complete basis.", "thermal_terms": "An ideal gas at 1 bar, of rigid rotors with PBE0-D3(BJ)'s unscaled harmonic vibrations. The entropy of modes under about 100 cm⁻¹ is damped by Grimme's formula. Only one conformer counts, so entropies and free energies of floppy molecules are rough. All the methods share these terms, and the spin–orbit shift.", "charges_and_bond_orders": "Intrinsic charges and spin populations come from the DFT code's own form of intrinsic atomic orbitals, and bond orders are Wiberg–Mayer indices in similar orbitals.", "spin_orbit_coupling": "Its shift is that of self-consistent two-component PBE0, in a triple-zeta basis with spin–orbit core potentials on heavy atoms. A light degenerate radical has its first-order lowering instead, and a free F, Cl or Br atom has its hydride's shift plus that lowering (an atom's from the DFT code's built-in PBE atom)."}, "check_against_measurements": "This reaction counts as unchecked, as the check had too few cases like it. On 30 measured transition metals' bond enthalpies (nearly all to F, Cl or methyl, and none of them to Zr or Hf), ωB97M-V is off by a mean of 18 kJ/mol (4.8%), and passes the marks that were set beforehand.", "check_of_the_search": "Of 139 random reactions that were searched again, with 2.5 times the effort and other random starts, 0 of 263 species and 2 of 32 saddles came out over 4 kJ/mol lower. The largest fall in a barrier was 41 kJ/mol (13%). The reaction enthalpies moved by a mean of 0.1 kJ/mol (0.04%). That leaves out 1 whose repeat hadn't ended.", "products_less_reactants": {"enthalpy_at_298_K_kJ_per_mol": {"ωB97M-V": 349.2, "PBE0-D3(BJ)": 355.6, "r²SCAN-D4": 359.2, "ωB97M(2)": 364.6, "CCSD(T)": 363.4}, "agreement": "The 5 values agree on its sign. They span 15 kJ/mol, or 4% of ωB97M-V's.", "its_parts_kJ_per_mol": {"ωB97M-V electronic energy": 369.1, "spin–orbit shift": -15.5, "PBE0-D3(BJ) zero-point energy": -6.0, "heating to 298 K": 1.6}, "PBE0-D3(BJ)_entropy_at_298_K_J_per_mol_K": 145, "ωB97M-V_Gibbs_energy_at_1_bar_kJ_per_mol": {"298 K": 306, "500 K": 276, "700 K": 247}, "D3(BJ)_dispersion's_part_of_PBE0's_value_kJ_per_mol": 17.7}, "the_broken_bond_in_PBE0-D3(BJ)": {"ligand": "Br", "distances_Å": {"Zr–Br": 2.581}, "bond_order": 0.87, "relaxed_force_constant_N_per_m": 140, "ligand's_intrinsic_charge_e": -0.4, "ligand's_Bader_charge_e": -0.64, "electronic_energy_to_part_the_unrelaxed_fragments_kJ_per_mol": 414, "their_relaxation_afterwards_kJ_per_mol": {"the rest": -39, "the ligand": 0}}, "ceilings_on_the_rate": {"method": "A rough ceiling, as no path was searched: the equilibrium constant, times the rate at which the two products would rejoin if every collision of hard spheres 5 Å across did so, and at most kT/h. A barrier to rejoining, a change of spin or the need to line up makes the real rate lower, perhaps by powers of ten. It's the forward rate alone, in the high-pressure limit, so a small molecule at a reactor's pressure can be far slower, and a surface far faster. The rates aren't checked against measurements, and an error of 10 kJ/mol changes one 8-fold at 300 °C. The methods share their entropies, whose error can be tenfold too, and isn't in the spread.", "200 °C": {"log10_of_the_rate_per_s": {"ωB97M-V": -21.3, "PBE0-D3(BJ)": -22.0, "r²SCAN-D4": -22.4, "ωB97M(2)": -23.0, "CCSD(T)": -22.8}, "spread_across_methods_in_powers_of_ten": 1.7, "in_ωB97M-V": {"set_by": "the products' parting", "ΔH_kJ_per_mol": 349, "log10_of_the_prefactor_of_exp(−ΔH/RT)_per_s": 17.3}}, "300 °C": {"log10_of_the_rate_per_s": {"ωB97M-V": -14.6, "PBE0-D3(BJ)": -15.1, "r²SCAN-D4": -15.5, "ωB97M(2)": -16.0, "CCSD(T)": -15.8}, "spread_across_methods_in_powers_of_ten": 1.4, "in_ωB97M-V": {"set_by": "the products' parting", "ΔH_kJ_per_mol": 349, "log10_of_the_prefactor_of_exp(−ΔH/RT)_per_s": 17.2}}, "400 °C": {"log10_of_the_rate_per_s": {"ωB97M-V": -9.9, "PBE0-D3(BJ)": -10.4, "r²SCAN-D4": -10.6, "ωB97M(2)": -11.1, "CCSD(T)": -11.0}, "spread_across_methods_in_powers_of_ten": 1.2, "in_ωB97M-V": {"set_by": "the products' parting", "ΔH_kJ_per_mol": 349, "log10_of_the_prefactor_of_exp(−ΔH/RT)_per_s": 17.2}}}, "species": [{"species": "ZrCp2Br2", "name": "dibromobis(cyclopentadienyl)zirconium", "formula": "C10H10Br2Zr", "spin": "singlet", "starts_relaxed": {"by the learned potential": 32, "by DFT, until clearly higher": 1}, "in_PBE0-D3(BJ)": {"bonds_to_the_centre": [{"ligand": "Cp", "count": 2, "binds": "by 5 of its 5 possible donor atoms", "distances_Å": {"Zr–C": [2.486, 2.496, 2.515, 2.53, 2.532]}, "sum_of_those_bonds'_orders": 1.32, "ligand's_intrinsic_charge_e": -0.18}, {"ligand": "Br", "count": 2, "distances_Å": {"Zr–Br": 2.581}, "bond_order": 0.87, "relaxed_force_constant_N_per_m": 140, "ligand's_intrinsic_charge_e": -0.4}], "angles_degrees": {"Br–Zr–Br": [100], "Br–Zr–Cp": [105, 107], "Cp–Zr–Cp": [129]}, "centre's_charge_e": {"intrinsic": 1.17, "Bader": 2.1}, "dipole_moment_D": 4.87, "highest_filled_level_eV": -6.87, "orbital_gap_eV": 4.86, "zero_point_energy_kJ_per_mol": 451.2, "entropy_at_298_K_J_per_mol_K": 488, "strongest_harmonic_infrared_bands_[cm⁻¹,km/mol]": [[221, 58], [353, 27], [832, 336], [848, 16], [1045, 37]], "atoms_Å": "Zr 0.000 0.000 0.000; C -2.339 0.193 -0.904; C -2.078 -1.176 -0.728; C -1.055 -1.547 -1.636; C -0.718 -0.406 -2.394; C -1.491 0.671 -1.931; H -3.039 0.786 -0.339; H -2.568 -1.829 -0.024; H -0.630 -2.531 -1.751; H 0.041 -0.358 -3.156; H -1.427 1.693 -2.270; C 1.585 -0.521 1.902; C 0.348 -0.225 2.498; C -0.580 -1.208 2.095; C 0.105 -2.141 1.279; C 1.436 -1.711 1.153; H 2.482 0.072 1.972; H 0.131 0.633 3.111; H -1.619 -1.254 2.385; H -0.321 -3.024 0.831; H 2.206 -2.185 0.565; Br 2.202 0.436 -1.274; Br -0.525 2.393 0.809"}}, {"species": "ZrCp2Br", "name": "bromobis(cyclopentadienyl)zirconium", "formula": "C10H10BrZr", "spin": "doublet", "⟨S²⟩_in_ωB97M-V": 0.752, "starts_relaxed": {"by the learned potential": 32, "by DFT, until clearly higher": 1}, "in_PBE0-D3(BJ)": {"bonds_to_the_centre": [{"ligand": "Cp", "count": 2, "binds": "by 5 of its 5 possible donor atoms", "distances_Å": {"Zr–C": [2.465, 2.472, 2.491, 2.495, 2.512]}, "sum_of_those_bonds'_orders": 1.35, "ligand's_intrinsic_charge_e": -0.28}, {"ligand": "Br", "count": 1, "distances_Å": {"Zr–Br": 2.576}, "bond_order": 0.85, "relaxed_force_constant_N_per_m": 145, "ligand's_intrinsic_charge_e": -0.44}], "angles_degrees": {"Br–Zr–Cp": [112], "Cp–Zr–Cp": [135]}, "centre's_charge_e": {"intrinsic": 1.01, "Bader": 1.76}, "centre's_intrinsic_spin_population": 0.95, "dipole_moment_D": 3.58, "highest_filled_level_eV": -4.73, "orbital_gap_eV": 3.12, "zero_point_energy_kJ_per_mol": 445.2, "entropy_at_298_K_J_per_mol_K": 458, "strongest_harmonic_infrared_bands_[cm⁻¹,km/mol]": [[225, 22], [799, 150], [815, 44], [823, 68], [1041, 28]], "atoms_Å": "Zr 0.000 0.000 0.000; C -2.315 -0.905 -0.360; C -1.555 -1.931 0.241; C -0.549 -2.313 -0.676; C -0.670 -1.506 -1.833; C -1.774 -0.643 -1.631; H -3.142 -0.380 0.094; H -1.727 -2.362 1.215; H 0.184 -3.090 -0.526; H -0.068 -1.575 -2.725; H -2.115 0.119 -2.314; C 1.668 0.967 1.584; C 2.372 0.731 0.390; C 2.397 -0.661 0.160; C 1.716 -1.286 1.230; C 1.247 -0.279 2.108; H 1.446 1.937 2.000; H 2.783 1.488 -0.261; H 2.872 -1.160 -0.671; H 1.580 -2.347 1.361; H 0.717 -0.436 3.035; Br -0.786 2.424 -0.375"}}, {"species": "Br", "name": "bromine atom", "formula": "Br", "smiles": "[Br]", "spin": "doublet", "⟨S²⟩_in_ωB97M-V": 0.752}], "run_times": ["search over shapes, conformers and spins, with the learned potential OrbMol-v2, 2 runs (22 to 23 atoms): 232 to 233 s each on 4 vCPUs (AMD EPYC).", "PBE0-D3(BJ) relaxations and vibrations, in the DFT code, 2 runs (22 to 23 atoms): 485 to 582 s each on 16 vCPUs (AMD EPYC).", "single points in four functionals, with PBE0's charges and bond orders, in the DFT code, 2 runs (22 to 23 atoms): 191 to 346 s each on 16 vCPUs (AMD EPYC).", "PBE0-D3(BJ) relaxations and vibrations, in the DFT code (1 atoms): 7 s on 4 vCPUs (Intel Xeon).", "single points in four functionals, with PBE0's charges and bond orders, in the DFT code (1 atoms): 12 s on 4 vCPUs (Intel Xeon).", "PBE0 single points without and with spin–orbit coupling, in the DFT code, 2 runs (22 to 23 atoms): 51 to 282 s each on 8 vCPUs (AMD EPYC).", "CCSD(T) in a triple-zeta basis, and MP2 in a quadruple-zeta one, in the DFT code, 2 runs (22 to 23 atoms): 68 to 143 s each on one H200.", "PBE0 single points without and with spin–orbit coupling, in the DFT code (2 atoms): 3 s on 4 vCPUs (AMD EPYC).", "CCSD(T) in a triple-zeta basis, and MP2 in a quadruple-zeta one, in the DFT code (1 atoms): 4 s on 4 vCPUs (AMD EPYC).", "PBE0-D3(BJ) single points of the two unrelaxed fragments, in the DFT code (22 atoms): 48 s on 8 vCPUs (AMD EPYC)."]}